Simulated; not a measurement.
{"formula": "K2MnSnCl6", "space_group": "P-1", "property": "effective masses", "method": {"name": "r²SCAN+U+rVV10 without spin–orbit coupling or phonons, as the bare bands' conductivity masses, averaged over each edge's carriers at 300 K", "program": "The DFT code and BoltzTraP2 26.3.1", "known_error": "We have no test on magnets, whose masses depend strongly on the functional and the U."}, "notes": ["A carrier's mass is the harmonic mean over directions.", "The distance to the next band is the least at one k-point, among the states within 0.1 eV of the edge.", "Spin–orbit coupling on its heavy atoms can change the masses markedly.", "The moments are held in their order, which a real crystal may have lost at 300 K. Another order, even of nearly the same energy, can halve or double a heavy mass.", "These masses can depend strongly on the U, and with the same U two codes differed by a quarter in one of our tests. Real carriers in such a crystal may hop as small polarons, which are left out.", "The remaining notes are on the crystal's structure and ground state.", "In our tests on five chlorides and bromides, the gap in r²SCAN with a U was up to 1.5 eV too narrow.", "r²SCAN+U+rVV10 can choose the wrong magnetic order, or give one to a crystal that really has none."], "structure": {"cell": {"a": 7.23, "b": 7.227, "c": 7.288, "alpha": 118.64, "beta": 90.48, "gamma": 119.3}, "sites": [["K", "2i", 0.2416, 0.5046, 0.7706], ["Mn", "1a", 0, 0, 0], ["Sn", "1f", 0.5, 0, 0.5], ["Cl", "2i", 0.1925, 0.4766, 0.1941], ["Cl", "2i", 0.2058, 0.071, 0.3348], ["Cl", "2i", 0.3094, 0.0134, 0.8357]], "relaxed_in": "r²SCAN+U+rVV10 (U = 1.7 eV on Mn)", "starting_structure": "a calculated one from the Alexandria database"}, "values": {"electron_mass_mₑ": 1.1, "electron_masses_by_direction_mₑ": {"at 10° from the normal to the ac plane": 0.61, "at 7° from [10−1]": 1.2, "at 11° from [1−11]": 2.5}, "electron_density_of_states_mass_mₑ": 1.7, "effective_density_of_conduction_states_at_300_K_per_cm3": 5.7e+19, "distance_to_the_next_conduction_band_of_its_spin_eV": 0.23, "hole_mass_mₑ": 1.5, "hole_masses_by_direction_mₑ": {"at 12° from [110]": 0.87, "at 18° from a": 1.7, "at 2° from the normal to the ab plane": 4.9}, "hole_density_of_states_mass_mₑ": 1.7, "effective_density_of_valence_states_at_300_K_per_cm3": 5.3e+19, "distance_to_the_next_valence_band_of_its_spin_eV": 0.32}, "ground_state": {"method": "r²SCAN+U+rVV10", "program": "dft", "energy_above_hull_meV_per_atom": 40, "magnetic_order": "antiferromagnetic"}, "notes_on_the_results": {"notes": ["The magnetic cell is twice as large as the crystal's primitive cell. That folds the bands, so the next band can be the same one, brought from another wavevector."]}, "run_times": {"this_property": ["r²SCAN+U+rVV10 single point with band energies, 5 runs (20 atoms, 72 k-points, spin-polarised): from 37 s (bands at 56 k-points) to 3.6 min (bands at 320 k-points) on 16 vCPUs, summing to 9.1 min.", "BoltzTraP2, band interpolation and Boltzmann transport (20 atoms, 12 bands, 574 irreducible k-points): 6 s on 4 vCPUs (AMD EPYC).", "Together these used 2.4 vCPU-hours."]}}